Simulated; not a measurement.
{"formula": "Tm2Si2O7", "space_group": "C2/m", "property": "electric field gradients and quadrupole couplings", "method": {"name": "r²SCAN", "program": "our DFT code", "known_error": "In our tests on 74 crystals, 83 quadrupole couplings of various elements lay typically 10% from the measured ones, and within 25% four times in five, though small ones can be far off."}, "notes": ["The gradients are for atoms at rest. Vzz is the tensor's principal value of largest size. A coupling is the size of eQVzz/h, for the isotope's tabulated quadrupole moment Q (Stone, IAEA, INDC(NDS)-0833, 2021). A site's number counts its element's sites in the structure's order.", "Any hyperfine field from the 4f moments of Tm is left out.", "The remaining notes are on the crystal's structure and ground state.", "Tm is calculated as trivalent, with its 4f electrons held in the core, so their moment and levels are left out. Its PAW file is pslibrary's, regenerated with an added f projector that was set by agreement with VASP.", "Tm's empty 4f level may really lie below the conduction band, and narrow the gap.", "The gap in r²SCAN is usually too narrow, unless a real 4f level lies inside it."], "structure": {"cell": {"a": 6.773, "b": 8.844, "c": 4.718, "beta": 102.02}, "sites": [["Tm", "4g", 0, 0.3073, 0], ["Si", "4i", 0.2201, 0, 0.4117], ["O", "2c", 0, 0, 0.5], ["O", "4i", 0.384, 0, 0.7162], ["O", "8j", 0.2366, 0.1513, 0.2199]], "relaxed_in": "r²SCAN", "starting_structure": "a measured one from the Crystallography Open Database"}, "values": {"sites": {"Tm": {"Vzz_1e21_V_per_m2": null}, "Si": {"Vzz_1e21_V_per_m2": 2.1, "asymmetry": 0.36}, "O1": {"Vzz_1e21_V_per_m2": 9.19, "asymmetry": 0.14, "Vzz_axis": "towards a neighbouring Si", "isotope": "17O", "quadrupole_coupling_size_MHz": 5.69, "highest_NQR_line_MHz": 1.7}, "O2": {"Vzz_1e21_V_per_m2": 5.48, "asymmetry": 0.7, "Vzz_axis": "towards a neighbouring Si", "isotope": "17O", "quadrupole_coupling_size_MHz": 3.39, "highest_NQR_line_MHz": 0.943}, "O3": {"Vzz_1e21_V_per_m2": 4.83, "asymmetry": 0.25, "Vzz_axis": "towards a neighbouring Si", "isotope": "17O", "quadrupole_coupling_size_MHz": 2.99, "highest_NQR_line_MHz": 0.887}}}, "ground_state": {"method": "r²SCAN", "program": "our DFT code", "energy_above_hull_meV_per_atom": 0, "magnetic_order_without_4f_moments": "none"}, "notes_on_the_results": {"notes": ["In 10²¹ V/m², Vzz comes out as +20.8 (asymmetry 0.59) at Tm. That isn't given as a value, since the 4f electrons are frozen as a round shell, which leaves out their own gradient.", "By Löwdin's projections, O1's p orbital along the axis of Vzz holds 1.59 electrons, and the two across it 1.82 each on average; O2's p orbital along the axis of Vzz holds 1.62 electrons, and the two across it 1.75 each on average; O3's p orbital along the axis of Vzz holds 1.63 electrons, and the two across it 1.75 each on average. These counts move charge from anions to cations, so they compare only between sites with like neighbours, and to about 0.03 electron. In our tests such counts followed large changes of a gradient, but not always those of about 10%."]}, "run_times": {"this_property": ["Our DFT code, r²SCAN single point with electric field gradients (11 atoms, 288 k-points): 8 s on 4 vCPUs (AMD EPYC).", "Our DFT code, r²SCAN single point (11 atoms, 288 k-points): 10 s on 4 vCPUs (AMD EPYC).", "Together these used 72 vCPU-seconds."]}}